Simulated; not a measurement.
{"formula": "Cs3TlCd2Br8", "space_group": "P-3m1", "property": "orbital make-up of the electronic states", "method": {"name": "r²SCAN+rVV10, with Löwdin's projections of the states", "program": "our DFT code", "known_error": "In our tests on 61 crystals, our DFT code and VASP agreed within 0.05 eV on a centre and 1 point on a share nine times in ten, but another choice of orbitals often changes a share by 10 to 60% of itself, and typically moves a centre by 0.1 eV, or by 0.3 for an early metal's d and 0.7 for a metal's p."}, "notes": ["Our DFT code projects the states on free atoms' orbitals, made orthogonal by Löwdin's method, and our own script averages over energy, so counts and shares are approximate.", "A shell's centre is the mean energy of the middle 80% of its filled states, over all its element's atoms, and its marks are the means around their 10% and 90% points. Its count includes its share of the bonds, so a formally empty shell has one too.", "In our tests against measurement (in arXiv:1505.05245 and arXiv:2007.11150), r²SCAN put the d states of Zn and Cd 1.6 to 3.2 eV too high.", "Energies are from the valence-band top, and states are counted down to −17 eV. A shell may have gaps between its marks, so its centre is a mean and needn't be a level. Weight in a distant band can pull a mark far out, and the centre too.", "The shares of the highest filled and the lowest empty state are means over any states that are degenerate with them. Those within 0.3 eV can differ, since a flatter band nearby can outweigh that state.", "The empty d shell of Cs isn't projected on, so the other atoms' shares take in part of that weight.", "These states are calculated without spin–orbit coupling, which would split Br 4p, Cs 5p and Tl 6p.", "The remaining notes are on the crystal's structure and ground state.", "Without spin–orbit coupling, the gap in r²SCAN+rVV10 of a halide of Tl or Pb is typically about 10% too narrow.", "With spin–orbit coupling a gap in r²SCAN+rVV10 is usually too narrow, so it needn't be nearer the real one than the gap without."], "caution": "Some of these results are doubtful; see the notes after them.", "structure": {"cell": {"a": 7.947, "c": 10.333}, "sites": [["Cs", "1a", 0, 0, 0], ["Cs", "2d", "1/3", "2/3", 0.4003], ["Tl", "1b", 0, 0, 0.5], ["Cd", "2d", "1/3", "2/3", 0.824], ["Br", "2d", "1/3", "2/3", 0.068], ["Br", "6i", 0.1664, 0.8336, 0.7036]], "relaxed_in": "r²SCAN+rVV10", "starting_structure": "a calculated one from the Alexandria database"}, "values": {"filled_shells": {"Cs 5p": {"electrons_per_atom": 6.0, "centre_eV": -7.41, "lower_mark_eV": -7.6, "upper_mark_eV": -7.2}, "Tl 6s": {"electrons_per_atom": 1.9, "centre_eV": -3.37, "lower_mark_eV": -5.3, "upper_mark_eV": -0.1}, "Tl 6p": {"electrons_per_atom": 0.9, "centre_eV": null, "lower_mark_eV": null, "upper_mark_eV": -1.5}, "Cd 4d": {"electrons_per_atom": 10.0, "centre_eV": -7.49, "lower_mark_eV": -7.6, "upper_mark_eV": -7.2}, "Br 4p": {"electrons_per_atom": 5.6, "centre_eV": -1.56, "lower_mark_eV": -3.1, "upper_mark_eV": -0.9}}, "shares_within_0.3_eV_of_the_valence_band_top_percent": {"Br 4p": 65, "Tl 6s": 29, "Cd 4d": 2, "the rest": 4}, "shares_within_0.3_eV_of_the_conduction_band_bottom_percent": {"Tl 6p": 26, "Br 4p": 13, "the rest": 61}, "shares_of_the_highest_filled_state_percent": {"Br 4p": 65, "Tl 6s": 30, "Cd 4d": 2, "the rest": 3}, "shares_of_the_lowest_empty_state_percent": {"Tl 6p": 26, "Br 4p": 11, "the rest": 63}}, "ground_state": {"method": "r²SCAN+rVV10", "program": "our DFT code", "energy_above_hull_meV_per_atom": 76, "magnetic_order": "none"}, "notes_on_the_results": {"notes": ["Part of Tl 6p lies far down, among the s bands, which pull its lower mark down to −14.1 eV, and can pull its centre too, which comes out at −5.35 eV, so neither is given as a value.", "The highest energy at which Cs 5p holds most of the states is −7.18 eV, and the next band begins 1.80 eV above that.", "The rest of the states lies in shells that aren't named, such as most elements' outer s, or in no orbital, as between the atoms. At the conduction-band bottom it is so large that the named shells are a poor description. Most metals' empty p shells aren't projected on, so their neighbours' counts and shares take in part of that weight."]}, "run_times": {"this_property": ["Our DFT code, r²SCAN+rVV10 single point with density of states (14 atoms, 48 k-points, 384-point k-mesh for the density of states): 35 s on 16 vCPUs (Intel Xeon)."]}}